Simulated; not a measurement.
{"formula": "SbO2", "space_group": "Pnna", "property": "relaxed structure and formation energy", "method": {"name": "r²SCAN", "program": "our DFT code", "known_error": "On oxides and halides in our tests, it missed measured formation enthalpies by 0.07 eV per atom and volumes by 1% on average. Its competing phases and elements may have used any of our builds. Put on one zero, their energies agreed within 0.13 meV per atom in nine of ten, but about one magnetic run in fifty ended in another state."}, "notes": ["A learned potential took the relaxation's first steps, and DFT finished it. No distortion of lower symmetry was looked for, except any that an order of spins or orbitals brings, so the crystal may be unstable against one.", "The values with spin–orbit coupling rest on a further run, with no atom moved. All the others leave it out. In our tests on six compounds, our DFT code and VASP differed by 0.01 eV per atom on average in the coupling's effect on the formation energy.", "The hull is built from a list of measured and predicted phases of these elements, in the same method. Most of those were relaxed by a learned potential and then loosely by DFT, which in a few left the potential's cell as it was.", "A label such as Sb1 counts that element's sites, in the structure's order.", "The formation energy is relative to rhombohedral Sb and O₂ molecules.", "The gap in r²SCAN is typically 20 to 30% too narrow, by our tests."], "values": {"formation_energy_eV_per_atom": -1.493, "energy_above_hull_meV_per_atom": 5, "cohesive_energy_eV_per_atom": 4.24, "band_gap_eV": 2.63, "gap_is_direct": true, "least_direct_gap_eV": 2.63, "density_g_per_cm3": 6.46, "volume_Å3_per_atom": 13.17, "magnetic_order": "none", "formation_energy_with_spin_orbit_eV_per_atom": -1.479, "band_gap_with_spin_orbit_eV": 2.63, "least_direct_gap_with_spin_orbit_eV": 2.63, "dimensions_of_bonding": 3, "is_polar": false, "nearest_neighbours_Å": {"Sb–O": 1.95}, "neighbours": {"Sb1": "6 O (2 at 2.04, 2 at 2.23 and 2 at 2.72 Å)", "Sb2": "6 O (2 at 1.95, 2 at 1.98 and 2 at 2.02 Å) [SbO₆ octahedron, angles 82 to 98°]", "O1": "3 Sb (1 at 2.02, 1 at 2.04 and 1 at 2.23 Å)", "O2": "3 Sb (1 at 1.95, 1 at 1.98 and 1 at 2.72 Å, the nearest two 138° apart)"}, "shortest_distances_of_other_pairs_Å": {"Sb–Sb": 3.43}, "lowest_mixture_of_other_formulas": [{"formula": "Sb4O7", "space_group": "P-1", "share_of_atoms": 0.611, "formation_energy_eV_per_atom": -1.412, "structure_is_by_analogy": true}, {"formula": "Sb2O5", "space_group": "C2/c", "share_of_atoms": 0.389, "formation_energy_eV_per_atom": -1.415}], "energy_above_that_mixture_meV_per_atom": -80}, "measured": ["Measured on SbO2 (Pna21): band gap 3.26 eV (powder, UV-vis absorption at room temperature).", "Measured on Sb2O4 (phase not stated): cohesive energy 4.1853 eV per atom (0 K).", "Measured on Sb2O4 (cervantite, Pna21): density 6.64 g/cm³.", "Measured on Sb2O4 (cervantite, Pna21): density 6.641 g/cm³ (X-ray density).", "Measured on Sb2O4 (phase not stated): density 6.695 g/cm³ (specific gravity).", "Measured on Sb2O4 (phase not stated): formation enthalpy -213 kcal/mol (298 K).", "Measured on Sb2O4 (cervantite, Pna21): formation enthalpy -907.5 kJ/mol (298.15 K).", "Measured on Sb2O4 (orthorhombic, Pna21): formation enthalpy -908 kJ/mol.", "Measured on Sb2O4 (phase not stated): optical gap 2.95 eV (UV spectroscopy).", "Measured: volume 12.77 Å³/atom (diffraction)."], "structure": {"cell": {"a": 5.505, "b": 11.863, "c": 4.84}, "sites": [["Sb", "4c", 0.25, 0, 0.2117], ["Sb", "4d", 0.6162, 0.25, 0.25], ["O", "8e", 0.0803, 0.0952, 0.9197], ["O", "8e", 0.139, 0.6906, 0.0029]], "relaxed_in": "r²SCAN", "before_relaxation": {"source": "a calculated one from the Materials Project", "space_group": "Pnna", "cell": {"a": 5.497, "b": 11.829, "c": 4.838}, "sites": [["Sb", "4c", 0.25, 0, 0.2134], ["Sb", "4d", 0.617, 0.25, 0.25], ["O", "8e", 0.08, 0.0952, 0.9198], ["O", "8e", 0.1381, 0.6899, 0.0028]]}}, "notes_on_the_results": {"notes": ["Through its 6 O, Sb1 shares edges with 4 Sb, and corners with 4 Sb (Sb–O–Sb 118 to 138°). Through its 6 O, Sb2 shares edges with 2 Sb, and corners with 8 Sb (Sb–O–Sb 118 to 138°).", "The crystal lies 5 meV per atom above another structure of this formula, a measured one (COD 9005378) in space group C2/c. That structure has a formation energy of −1.499 eV per atom and 12.8 Å³ per atom, and is listed with 12 atoms in its primitive cell. On its own mesh of k-points, that structure's gap is 2.9 eV in r²SCAN.", "The relaxed crystal is itself among the listed phases, one from the Materials Project, and the Materials Project or the COD lists a sample in its space group.", "No moments survive from a start with parallel spins.", "The band gap is direct, at a point near k = (0, 0.33, 0). Here k is in the reciprocal axes of the conventional cell."]}, "run_times": {"relaxation_and_ground_state": ["The learned potential PET-MAD, first guess at the structure, which DFT may not use (24 atoms): 14 s on 4 vCPUs (AMD EPYC).", "Our DFT code, r²SCAN single point, 3 runs (24 atoms): from 10 s (24 k-points) to 20 s (120 k-points) on 4 vCPUs (AMD EPYC), summing to 48 s.", "Our DFT code, r²SCAN relaxation (24 atoms, 36 k-points, 6 steps): 11 s on 16 vCPUs (AMD EPYC).", "Our DFT code, r²SCAN single point with band energies (24 atoms, 32 k-points, bands at 70 k-points): 9 s on 16 vCPUs (AMD EPYC).", "Our DFT code, r²SCAN single point with band energies (24 atoms, 32 k-points, bands at 14 k-points): 20 s on 4 vCPUs (AMD EPYC).", "Our DFT code, r²SCAN+SOC single point with band energies (24 atoms, 24 k-points, bands at 13 k-points): 19 s on 16 vCPUs (AMD EPYC).", "Together these used 16 vCPU-minutes."]}}